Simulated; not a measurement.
{"formula": "NaInSi2O6", "space_group": "C2/c", "property": "large polarons", "method": {"name": "r²SCAN, by Fröhlich's model and Feynman's solution of it, from the band masses, the Born charges and the vibrations at Γ", "program": "dft", "known_error": "In our tests on six simple semiconductors and halides, the electrons' coupling lay within 20% of the value that follows from measurements in five (listed by Devreese, arXiv:cond-mat/0004497) and was half of it in CuCl (whose measured phonon we took from memory), and holes, edges of d or f bands and compounds of Pb, Bi or Po weren't tested."}, "notes": ["Spin–orbit coupling is left out. Where an edge is made of the levels of In, other than s levels, it can change that carrier's mass severalfold, and the other values change with the mass.", "Masses are in electron masses, at the polar phonons' energy from each band edge, and α is the Fröhlich coupling. The model leaves out short-range forces, which can trap a carrier whatever its α.", "Here k is in the reciprocal vectors of the cell that is given.", "The remaining notes are on the crystal's structure and ground state.", "The gap in r²SCAN is typically 20 to 30% too narrow, by our tests."], "structure": {"cell": {"a": 9.934, "b": 9.136, "c": 5.382, "beta": 107.46}, "sites": [["Na", "4e", 0, 0.198, 0.25], ["In", "4e", 0, 0.605, 0.25], ["Si", "8f", 0.208, 0.0864, 0.7497], ["O", "8f", 0.1198, 0.4196, 0.1538], ["O", "8f", 0.1425, 0.2455, 0.6792], ["O", "8f", 0.1509, 0.011, 0.9783]], "relaxed_in": "r²SCAN", "starting_structure": "a calculated one from the Materials Project"}, "values": {"electron_frohlich_coupling": 2.11, "electron_polaron_binding_meV": 146, "electron_polaron_mass_m_e": 0.67, "hole_frohlich_coupling": 5.71, "hole_polaron_binding_meV": null, "hole_polaron_mass_m_e": null, "mean_longitudinal_polar_phonon_meV": 67}, "ground_state": {"method": "r²SCAN", "program": "dft", "energy_above_hull_meV_per_atom": 0, "magnetic_order": "none"}, "notes_on_the_results": {"notes": ["ε∞ is 2.87 and ε₀ is 7.31, and 1/ε∞ − 1/ε₀, as a mean over directions, is 0.212. The longitudinal polar modes that screen most lie between 26 and 140 meV. One mean stands for them only roughly.", "Electrons, at Γ: the conductivity mass is 0.45, and α uses ⟨√m⟩² = 0.44. Summed over the polar modes, α is 2.11, and with a mean phonon of 67 meV the length √(ħ/2mω) is 11.4 Å. The polaron is bound by 146 meV, and its mass is 0.67.", "Holes, at a point near k = (0, 0.52, 0): the conductivity mass is 3.5, and α uses ⟨√m⟩² = 3.2. Summed over the polar modes, α is 5.71, and with a mean phonon of 67 meV the length √(ħ/2mω) is 4.2 Å. The polaron is bound by 426 meV, and its mass is 24. With the band's anisotropy, the coupling adds to the polaron's mass, to first order, as α = 6.39 would in a round band. By direction and band, the masses run from about 2.1 to 9.7 or more, so one mass stands for them only roughly. The polaron's binding and mass count as no value, since so strongly coupled a carrier may well trap itself and hop, which a large polaron's model doesn't describe.", "Each band within 0.12 eV of an edge is calculated out to 0.4 Å⁻¹ from it, and interpolated smoothly between the calculated directions. The conductivity mass is from the carriers' mean squared speed in those bands, by Boltzmann's weights. Their kT is set to two fifths of the phonons' energy, so that a parabolic band's current would be carried at that energy.", "For the coupling and the range of masses, a band is taken as a parabola in each direction, which understates α and the polaron's mass where it flattens further out. Where it doesn't reach the phonons' energy, the parabola is fitted where it comes nearest to that, and is rough. In the coupling, a split-off band counts by its Boltzmann factor at 300 K, or is left out if it's over 0.04 eV away and flat in some direction. A polaron's mass is the conductivity mass times the factor that Feynman's whole solution gives for the ellipsoid that best fits its band."]}, "run_times": {"this_property": ["r²SCAN DFPT Γ-point phonons, permittivity and Born charges with their ground state (20 atoms, 40 k-points, further k-points of its own for the field's response): 28 s on 16 vCPUs (AMD EPYC).", "r²SCAN single point with band energies, 2 runs (20 atoms, 40 k-points): 11 s (bands at 105 k-points) and 11 s (bands at 197 k-points) on 16 vCPUs (AMD EPYC).", "r²SCAN single point with band energies (20 atoms, 40 k-points, bands at 1 k-point): 4 s on 4 vCPUs (AMD EPYC 9R45).", "Together these used 14 vCPU-minutes."]}}